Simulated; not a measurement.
{"formula": "BaFe4O7", "space_group": "P6_3/m", "property": "infrared spectrum", "method": {"name": "r²SCAN+U (U = 2.5 eV on Fe), from the harmonic vibrations at Γ and the Born charges, with those charges from Berry phases, and with the electronic permittivity in HSE06", "program": "dft", "known_error": "In our tests of r²SCAN on 200 measured infrared and Raman lines of 41 crystals, half of the frequencies were within 1.6% and nine in ten within 7%, soft ones worst, but no intensity was compared with a measurement; none of those tests was on a magnet."}, "notes": ["In our tests HSE06's electronic permittivity was 5% below the measured one in MnO, and 7 to 25% below PBEsol+U's in four oxides.", "By symmetry, the optical modes are 5Ag + 5E1g + 7E2g, seen in Raman spectra alone; 6Au + 6E1u, seen in infrared spectra alone; and 7Bg + 5Bu + 5E2u, seen in neither.", "The lines are at their harmonic, transverse frequencies. Stability away from Γ wasn't calculated. Intensities are areas, averaged over directions and for a mole of the formula as it's written. A relative one has the largest as 100, and is null where symmetry forbids the line. Brackets give the direction of the field that is absorbed. Only the main shares of the kinetic energy are given. A line with no motion named may still stretch bonds.", "The remaining notes are on the crystal's structure and ground state.", "In our tests on oxides, the gap in r²SCAN with a U missed measured ones by 0.5 eV on average, and was about as often too wide as too narrow.", "r²SCAN+U can choose the wrong magnetic order, or give one to a crystal that really has none."], "caution": "Some of these results are doubtful; see the notes after them.", "values": {"infrared_active_lines": 12, "strongest_line_cm-1": 575, "its_intensity_km_per_mol": 2485, "total_intensity_km_per_mol": 10376, "highest_polar_longitudinal_frequency_cm-1": 811, "lines": [{"frequency_cm-1": 67, "symmetry": "E2u", "relative_intensity": null, "raman_active": false, "kinetic_energy": "Fe 69%, O 31%"}, {"frequency_cm-1": 70, "symmetry": "E2g", "relative_intensity": null, "raman_active": true, "kinetic_energy": "Ba 93%"}, {"frequency_cm-1": 93, "symmetry": "E1u (⊥ c)", "relative_intensity": 3, "raman_active": false, "kinetic_energy": "Ba 70%, Fe 20%"}, {"frequency_cm-1": 120, "symmetry": "Bg", "relative_intensity": null, "raman_active": false, "kinetic_energy": "Ba 92%"}, {"frequency_cm-1": 122, "symmetry": "Au (∥ c)", "relative_intensity": 9, "raman_active": false, "kinetic_energy": "Ba 70%, Fe 15%"}, {"frequency_cm-1": 140, "symmetry": "Bu", "relative_intensity": null, "raman_active": false, "kinetic_energy": "Fe 61%, O 39%"}, {"frequency_cm-1": 158, "symmetry": "E2g", "relative_intensity": null, "raman_active": true, "kinetic_energy": "O 49%, Fe 46%"}, {"frequency_cm-1": 167, "symmetry": "E1g", "relative_intensity": null, "raman_active": true, "kinetic_energy": "Fe 55%, O 45%"}, {"frequency_cm-1": 170, "symmetry": "Ag", "relative_intensity": null, "raman_active": true, "kinetic_energy": "Fe 98%"}, {"frequency_cm-1": 171, "symmetry": "Bg", "relative_intensity": null, "raman_active": false, "kinetic_energy": "Fe 93%"}, {"frequency_cm-1": 173, "symmetry": "E1u (⊥ c)", "relative_intensity": 5, "raman_active": false, "kinetic_energy": "O 91%"}, {"frequency_cm-1": 182, "symmetry": "Au (∥ c)", "relative_intensity": 5, "raman_active": false, "kinetic_energy": "Fe 71%, O 29%"}, {"frequency_cm-1": 187, "symmetry": "E2g", "relative_intensity": null, "raman_active": true, "kinetic_energy": "O 92%"}, {"frequency_cm-1": 197, "symmetry": "Bg", "relative_intensity": null, "raman_active": false, "kinetic_energy": "Fe 85%"}, {"frequency_cm-1": 254, "symmetry": "E2u", "relative_intensity": null, "raman_active": false, "kinetic_energy": "Fe 69%, O 31%"}, {"frequency_cm-1": 258, "symmetry": "E1u (⊥ c)", "relative_intensity": 56, "raman_active": false, "kinetic_energy": "Fe 65%, O 34%"}, {"frequency_cm-1": 261, "symmetry": "E1g", "relative_intensity": null, "raman_active": true, "kinetic_energy": "Fe 68%, O 32%"}, {"frequency_cm-1": 268, "symmetry": "E2g", "relative_intensity": null, "raman_active": true, "kinetic_energy": "Fe 72%, O 28%"}, {"frequency_cm-1": 308, "symmetry": "E2u", "relative_intensity": null, "raman_active": false, "kinetic_energy": "O 65%, Fe 35%"}, {"frequency_cm-1": 312, "symmetry": "Bu", "relative_intensity": null, "raman_active": false, "kinetic_energy": "Fe 95%"}, {"frequency_cm-1": 327, "symmetry": "E1u (⊥ c)", "relative_intensity": 31, "raman_active": false, "kinetic_energy": "O 68%, Fe 32%"}, {"frequency_cm-1": 328, "symmetry": "Ag", "relative_intensity": null, "raman_active": true, "kinetic_energy": "Fe 89%"}, {"frequency_cm-1": 332, "symmetry": "E1g", "relative_intensity": null, "raman_active": true, "kinetic_energy": "O 62%, Fe 38%"}, {"frequency_cm-1": 341, "symmetry": "E2g", "relative_intensity": null, "raman_active": true, "kinetic_energy": "O 70%, Fe 30%"}, {"frequency_cm-1": 385, "symmetry": "Au (∥ c)", "relative_intensity": 33, "raman_active": false, "kinetic_energy": "O 49%, Fe 49%"}, {"frequency_cm-1": 395, "symmetry": "Bg", "relative_intensity": null, "raman_active": false, "kinetic_energy": "O 99%"}, {"frequency_cm-1": 395, "symmetry": "E1u (⊥ c)", "relative_intensity": 95, "raman_active": false, "kinetic_energy": "O 90%", "motion": "stretches Fe–O"}, {"frequency_cm-1": 396, "symmetry": "E2u", "relative_intensity": null, "raman_active": false, "kinetic_energy": "O 89%", "motion": "stretches Fe–O"}, {"frequency_cm-1": 397, "symmetry": "E2g", "relative_intensity": null, "raman_active": true, "kinetic_energy": "O 71%, Fe 29%", "motion": "stretches Fe–O"}, {"frequency_cm-1": 398, "symmetry": "E1g", "relative_intensity": null, "raman_active": true, "kinetic_energy": "O 73%, Fe 27%", "motion": "stretches Fe–O"}, {"frequency_cm-1": 402, "symmetry": "Ag", "relative_intensity": null, "raman_active": true, "kinetic_energy": "O 92%"}, {"frequency_cm-1": 432, "symmetry": "Bg", "relative_intensity": null, "raman_active": false, "kinetic_energy": "O 99%"}, {"frequency_cm-1": 438, "symmetry": "Bu", "relative_intensity": null, "raman_active": false, "kinetic_energy": "O 71%, Fe 29%"}, {"frequency_cm-1": 449, "symmetry": "Ag", "relative_intensity": null, "raman_active": true, "kinetic_energy": "O 98%"}, {"frequency_cm-1": 516, "symmetry": "Au (∥ c)", "relative_intensity": 0, "raman_active": false, "kinetic_energy": "O 99%", "motion": "stretches Fe–O"}, {"frequency_cm-1": 523, "symmetry": "Bu", "relative_intensity": null, "raman_active": false, "kinetic_energy": "O 99%", "motion": "stretches Fe–O"}, {"frequency_cm-1": 573, "symmetry": "E2u", "relative_intensity": null, "raman_active": false, "kinetic_energy": "O 84%, Fe 16%", "motion": "stretches Fe–O"}, {"frequency_cm-1": 575, "symmetry": "E1u (⊥ c)", "relative_intensity": 100, "raman_active": false, "kinetic_energy": "O 84%, Fe 16%", "motion": "stretches Fe–O"}, {"frequency_cm-1": 577, "symmetry": "Au (∥ c)", "relative_intensity": 62, "raman_active": false, "kinetic_energy": "O 90%", "motion": "stretches Fe–O"}, {"frequency_cm-1": 619, "symmetry": "E1g", "relative_intensity": null, "raman_active": true, "kinetic_energy": "O 88%", "motion": "stretches Fe–O"}, {"frequency_cm-1": 621, "symmetry": "E2g", "relative_intensity": null, "raman_active": true, "kinetic_energy": "O 88%", "motion": "stretches Fe–O"}, {"frequency_cm-1": 664, "symmetry": "Bu", "relative_intensity": null, "raman_active": false, "kinetic_energy": "O 87%", "motion": "stretches Fe–O"}, {"frequency_cm-1": 680, "symmetry": "Bg", "relative_intensity": null, "raman_active": false, "kinetic_energy": "O 97%", "motion": "stretches Fe–O"}, {"frequency_cm-1": 683, "symmetry": "Ag", "relative_intensity": null, "raman_active": true, "kinetic_energy": "O 97%", "motion": "stretches Fe–O"}, {"frequency_cm-1": 774, "symmetry": "Au (∥ c)", "relative_intensity": 18, "raman_active": false, "kinetic_energy": "O 94%", "motion": "stretches Fe–O"}, {"frequency_cm-1": 807, "symmetry": "Bg", "relative_intensity": null, "raman_active": false, "kinetic_energy": "O 90%", "motion": "stretches Fe–O"}]}, "structure": {"cell": {"a": 5.163, "c": 13.835}, "sites": [["Ba", "2c", "1/3", "2/3", 0.25], ["Fe", "4e", 0, 0, 0.1156], ["Fe", "4f", "1/3", "2/3", 0.5083], ["O", "2a", 0, 0, 0.25], ["O", "12i", 0.0093, 0.3556, 0.0818]], "relaxed_in": "r²SCAN+U (U = 2.5 eV on Fe)", "starting_structure": "a measured one from the Crystallography Open Database"}, "ground_state": {"method": "r²SCAN+U", "program": "dft", "energy_above_hull_meV_per_atom": 0, "magnetic_order": "antiferromagnetic"}, "notes_on_the_results": {"notes": ["The second strongest line, at 395 cm⁻¹, is 95% as strong as the strongest, so a small error could make them change places.", "The Born charges, as means over directions and each element's atoms, are 2.77 for Ba, 3.38 for Fe and −2.32 for O."]}, "run_times": {"this_property": ["r²SCAN+U finite-difference Γ-point phonons with their ground state (24 atoms, 54 k-points, spin-polarised): 16 min on 16 vCPUs (AMD EPYC).", "r²SCAN+U single point with Berry-phase polarisation, 17 runs (24 atoms, 108 k-points, spin-polarised): 85 s to 5.9 min each on 16 vCPUs, summing to 60 min.", "HSE06 single point (24 atoms, 32 k-points, spin-polarised): 82 s on 16 vCPUs (Intel Xeon).", "HSE06 DFPT permittivity and Born charges with their ground state (24 atoms, 32 k-points, spin-polarised): 15 min on 32 vCPUs (AMD EPYC).", "Together these used 29 vCPU-hours."]}}